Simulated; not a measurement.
{"formula": "Cs2PtF5", "space_group": "P4/mmm", "property": "effective masses", "method": {"name": "r²SCAN without spin–orbit coupling or phonons, as the bare bands' conductivity masses, averaged over each edge's carriers at 300 K", "program": "The DFT code and BoltzTraP2 26.3.1", "known_error": "We have no test on magnets, whose masses depend strongly on the functional."}, "notes": ["A carrier's mass is the harmonic mean over directions.", "The distance to the next band is the least at one k-point, among the states within 0.1 eV of the edge.", "Spin–orbit coupling on its heavy atoms can change the masses markedly.", "The moments are held in their order, which a real crystal may have lost at 300 K. Another order, even of nearly the same energy, can halve or double a heavy mass.", "Values are capped at 50 mₑ. A heavier mass is only rough, and the interpolation's noise can make it far too light.", "The remaining notes are on the crystal's structure and ground state.", "r²SCAN can choose the wrong magnetic order, or give one to a crystal that really has none."], "caution": "Some of these results are doubtful; see the notes after them.", "structure": {"cell": {"a": 6.34, "c": 4.443}, "sites": [["Cs", "2e", 0, 0.5, 0.5], ["Pt", "1a", 0, 0, 0], ["F", "1b", 0, 0, 0.5], ["F", "4j", 0.221, 0.221, 0]], "relaxed_in": "r²SCAN", "starting_structure": "a calculated one from the Alexandria database"}, "values": {"electron_mass_mₑ": 0.47, "electron_masses_by_direction_mₑ": {"in the ab plane": "over 50", "along c": 0.16}, "electron_density_of_states_mass_mₑ": 4.5, "effective_density_of_conduction_states_at_300_K_per_cm3": 2.4e+20, "distance_to_the_next_conduction_band_of_its_spin_eV": 0.69, "hole_mass_mₑ": 0.38, "hole_masses_by_direction_mₑ": {"in the ab plane": "over 50", "along c": 0.13}, "hole_density_of_states_mass_mₑ": 4.5, "effective_density_of_valence_states_at_300_K_per_cm3": 2.4e+20, "distance_to_the_next_valence_band_of_its_spin_eV": 1.05}, "ground_state": {"method": "r²SCAN", "program": "dft", "energy_above_hull_meV_per_atom": 68, "magnetic_order": "antiferromagnetic"}, "notes_on_the_results": {"notes": ["Electrons: 56 mₑ in the ab plane and 0.16 along c, with a harmonic mean of 0.47. Their density-of-states mass, with all bands and valleys, is 4.51 mₑ. At the edge's own wavevector, the next band of its spin lies 0.98 eV higher. Among the states within 0.1 eV of the edge, that vertical distance falls to about 0.69 eV.", "Holes: 80 mₑ in the ab plane and 0.13 along c, with a harmonic mean of 0.38. Their density-of-states mass, with all bands and valleys, is 4.51 mₑ. At the edge's own wavevector, the next band of its spin lies 1.16 eV lower. Among the states within 0.1 eV of the edge, that vertical distance falls to about 1.05 eV.", "The gap of these bands, 1.11 eV, is well under HSE06's, 2.60, so a light band's mass is probably too light.", "The magnetic cell is twice as large as the crystal's primitive cell. That folds the bands, so the next band can be the same one, brought from another wavevector.", "The remaining notes are on the crystal's structure and ground state.", "Without a U, the gap in r²SCAN of a compound with moments on an open d shell can be several times too narrow.", "The ground state leaves out spin–orbit coupling, which is strong on Pt, and can change or remove the moments, and with them the order and any gap."]}, "run_times": {"this_property": ["r²SCAN single point with band energies, 7 runs (16 atoms, 120 k-points, spin-polarised): from 12 s (bands at 2 k-points) to 64 s (bands at 261 k-points) on 16 vCPUs (Intel Xeon), summing to 4.6 min.", "BoltzTraP2, band interpolation and Boltzmann transport (16 atoms, 4 bands, 653 irreducible k-points): 13 s on 4 vCPUs (AMD EPYC).", "Together these used 75 vCPU-minutes."]}}